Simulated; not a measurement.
{"formula": "Ta4AlC3", "space_group": "P6_3/mmc", "property": "the elastic constants, and the bulk, shear and Young's moduli", "method": {"name": "small strains, starting from the crystal as relaxed in OFR2", "program": "VASP 6.6.1", "run_in": "OFR2", "as_run": ["VASP strained the relaxed crystal, in OFR2."], "in_general": "The cell is strained slightly along each independent direction, its atoms are relaxed, and the elastic constants are read from the stresses, in the ground state's own method and magnetic order. The moduli are Hill's means for a dense polycrystal at 0 K. They say how a perfect crystal gives at first, and nothing of when it yields or breaks. Our DFT code, VASP or ABINIT gives the forces and stresses, and our own scripts fit the constants to them. Outside our DFT code they also relax the atoms, and they correct VASP's stress for its cutoff.", "caveats": ["Two forms have this group. This is α, of the Ti₄AlN₃ type, and β is calculated apart."]}, "notes": ["VASP strained the relaxed crystal, in OFR2."], "caution": "Some of these results are doubtful; see the notes after them.", "values": {"bulk_modulus_in_GPa": 247, "shear_modulus_in_GPa": 156, "Young's_modulus_in_GPa": 386}, "structure": {"cell": {"a": 3.12, "c": 24.107}, "sites": [["Ta", "4e", 0, 0, 0.1579], ["Ta", "4f", "1/3", "2/3", 0.0553], ["Al", "2c", "1/3", "2/3", 0.25], ["C", "2a", 0, 0, 0], ["C", "4f", "1/3", "2/3", 0.6083]], "relaxed_in": "OFR2", "starting_structure": "a measured one from the Crystallography Open Database"}, "notes_on_the_results": {"notes": ["Elastic constants in GPa (atoms relaxed under strains of about 2%, x along a and y in the plane of a and b): C₁₁ = 453, C₁₂ = 154, C₁₃ = 156, C₃₃ = 392, C₄₄ = 180.", "A polycrystal, by Hill's mean: bulk modulus 247 GPa, shear modulus 156 GPa, Young's modulus 386 GPa, Poisson's ratio 0.24.", "A strain moves atoms by up to 0.06 Å, so a constant may depend on the strain's size."]}, "run_times": {"this_calculation": ["The learned potential PET-OMat, finite-difference Hessian to precondition DFT's relaxation, 5 runs (16 atoms): 9 to 12 s each on 4 vCPUs, summing to 52 s.", "VASP, OFR2 relaxation in a fixed cell for the elastic constants, 3 runs (16 atoms, 972 k-points): from 17 min (3 steps) to 39 min (4 steps) on 16 vCPUs (AMD EPYC), summing to 93 min.", "VASP, OFR2 relaxation in a fixed cell for the elastic constants, 2 runs (16 atoms, 972 k-points): 1.8 h (13 steps) and 1.8 h (3 steps) on 32 vCPUs (AMD EPYC).", "VASP, OFR2 single point for the elastic constants (16 atoms, 972 k-points): 8.2 min on 16 vCPUs (Intel Xeon).", "Together these used 145 vCPU-hours."]}}